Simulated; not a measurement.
{"formula": "Mg3Nb2O8", "space_group": "C2/m", "property": "refractive index and optical absorption", "method": {"name": "r²SCAN by independent particles, moved to HSE06's gap, without excitons, local fields, phonons or spin–orbit coupling", "program": "dft", "known_error": "In our tests on 54 crystals with direct gaps over 1.2 eV, it missed the refractive index measured below the gap by 3% on average, while Abbe numbers were about a quarter too high, and absorption near the edge was often only half the measured."}, "notes": ["The onsets share the error of HSE06's gap. In our tests on 35 oxides of early transition metals to which it gave over 4 eV, HSE06's gap was always wider than the measured one, mostly an edge of absorption, by 1.0 eV on average.", "Coordinates of k are in the reciprocal axes of the conventional cell.", "The remaining notes are on the crystal's structure and ground state.", "In a wide-gap oxide of Ti, V, Nb, Ta, Mo or W, the gap in r²SCAN is typically 0 to 15% below the measured edge of absorption, by our tests."], "structure": {"cell": {"a": 10.475, "b": 6.077, "c": 5.173, "beta": 111.57}, "sites": [["Mg", "2a", 0, 0, 0], ["Mg", "4h", 0, 0.2569, 0.5], ["Nb", "4i", 0.3113, 0, 0.8488], ["O", "4i", 0.1157, 0, 0.7447], ["O", "4i", 0.3834, 0, 0.2315], ["O", "8j", 0.1182, 0.2521, 0.2545]], "relaxed_in": "r²SCAN", "starting_structure": "a calculated one from the Alexandria database"}, "values": {"refractive_index_at_long_wavelengths": 1.91, "electronic_permittivity": 3.65, "refractive_index_at_589_nm": 1.94, "refractive_index_at_589_nm_by_polarisation": {"at 53° from a": 1.92, "at 32° from c": 1.95, "along b": 1.96}, "birefringence_at_long_wavelengths": 0.044, "birefringence_at_589_nm": 0.046, "abbe_number": 41, "onset_of_direct_absorption_at_1_per_μm_eV": 6.14, "onset_above_band_gap_eV": 0.2, "onset_of_direct_absorption_at_10_per_μm_eV": 6.42, "direct_absorption_at_589_nm_per_μm": 0, "efficiency_of_an_ideal_solar_cell_0.5_μm_thick_by_direct_absorption_percent": 0.0}, "ground_state": {"method": "r²SCAN", "program": "dft", "energy_above_hull_meV_per_atom": 47, "magnetic_order": "none"}, "notes_on_the_results": {"notes": ["Every transition is moved up by 1.14 eV, which makes the least direct gap 6.08 eV, as in HSE06. The band gap in HSE06 is 5.93 eV, and without phonons nothing is absorbed between the two.", "The transition across r²SCAN's least direct gap, at a point near k = (0, 0.17, 0), is forbidden or nearly so: its Kane energy 2|p|²/m is under 0.01 eV. The first transition at that point whose mean Kane energy is 1 eV or more lies 0.99 eV higher.", "Some polarisation reaches 1 per μm at 6.11 eV, and at 6.26 eV all of them do, a spread of 0.15 eV. The first polarisation lies nearly perpendicular to the bc plane and the last along c, 83° apart.", "Up to 13 eV, the mean ε₂, smoothed, has peaks of 5.8 at 7.1 eV and 6.7 at 9.8 eV."]}, "run_times": {"this_property": ["HSE06 single point with band energies (13 atoms, 36 k-points, bands at 8 k-points): 11 s on 16 vCPUs (AMD EPYC).", "r²SCAN single point with independent-particle optics, 2 runs (13 atoms, 126 k-points): 16 s (1 k-point for the optics, 34 empty bands) and 3.6 min (46 empty bands) on 4 vCPUs (AMD EPYC).", "Together these used 18 vCPU-minutes."]}}